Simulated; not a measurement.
{"property": "hyperfine couplings of a paramagnetic defect, as ESR and ENDOR would see them", "host": "α-quartz SiO₂", "formula": "SiO2", "defect": "Hf on a site of Si next to N on a site of O", "symbol": "Hf_Si–N_O", "charge": 1, "spin_S": "1", "method": "Every coupling is calculated by DFT, and not measured, in the plane-wave PAW program VASP 6.6.1 (a patched build), with the tensors as in Szász, Hornos, Marsman and Gali (Phys. Rev. B 88, 075202). Each is under its method's name: the screened hybrid HSE06; DD-PBE0, an unscreened hybrid with a share of 1/ε∞ = 0.417 of exact exchange (with ε∞ from r²SCAN in our DFT code); the meta-GGA r²SCAN; or the GGA PBEsol. With less exact exchange a trapped carrier tends to spread further. The cell has 144 sites, on r²SCAN's lattice from our DFT code, with the Γ point alone, a cutoff of 400 eV and the PAW files Hf_sv, N, O and Si_GW. The starting structure and the spin came from an earlier search over sites, shapes and spins, in r²SCAN and HSE06 in our DFT code. HSE06 relaxed it at that spin, aiming at forces under 0.05 eV/Å. Each method was then made self-consistent at that one structure and spin, from HSE06's orbitals. The contact term includes VASP's perturbative term for the core's polarisation at N and O, which VASP finds with a GGA's potential in every method. It leaves out the frozen core's polarisation at Hf and Si. No quadrupole coupling is given for Hf, as the field gradient there depends too much on the PAW file or on spin–orbit coupling. The calculation is scalar-relativistic, with no spin–orbit coupling, and so has no g shift and no orbital term. It has no vibrations either. Nuclear spins, moments and abundances are from EasySpin's table, after Stone (IAEA INDC(NDS)-0658 and 0650).", "lab_check": "For nuclei other than transition-metal guests' own, the method passed its check against 73 measured couplings of 45 centres: HSE06's median error in a coupling's size was 7%, with 65 within 30%. DD-PBE0's was 7%, r²SCAN's 10% and PBEsol's 19%. HSE06's median error in 16 measured quadrupole couplings' sizes was 8%, and 58 of 71 centres had the point group of their source's model. Signs weren't checked, and many of the measured values were read from abstracts or from others' tables. Another 8 measured centres have no finished calculation.", "known_error": "In tests in HSE06 on a few centres, the largest coupling of the atom with the most spin changed by up to 7% in a cell twice as large (5 centres, in SiC, AlN, Si₃N₄ and HfO₂), by up to 3% with a higher cutoff and finer grids (9 centres), and by under 1% when relaxed further (10). In the first two of those tests, weaker couplings changed by up to 11% and 6%. All of those were at the Γ point. For five more centres in smaller cells of InGaZnO₄, In₂O₃ and ZnO, three of them at a mean-value point, the higher cutoff and finer grids changed none by over 4%. In narrower gaps the spin reaches further, and the errors are larger: for Se⁺ in Si, in PBEsol, 512 sites on a mesh changed the nearest Si's coupling by about 20%, and a weaker one by over a factor of two. Each PAW file was tested on a few small radicals or free ions, against all-electron X2C in PySCF in the same functional, with the coupling's operator by our own code. Each isotope below has VASP's error in a for the worst test with s-like spin, and for the worst with pure p or d spin, whose a comes from polarisation alone, where there was such a test. Those errors are percentages of the all-electron HSE06 value, and a positive one lies on the side away from zero. With p or d spin, much of r²SCAN's and PBEsol's difference from HSE06 in a is this error in the core's treatment, so b and the atoms' spins compare the functionals more fairly. The field gradients weren't tested in that way. Quadrupole couplings of B, Zn, Ga, Ge and In may be somewhat off. Searching 61 defects again, with three times the random moves, found a lower state at 7 of their 183 stable charges (4%).", "definitions": "Couplings are for H = S·A·I, with the state's whole spin S, and include the sign of the isotope's magnetic moment. The isotropic part a is the contact term. The axial part b is half of the dipolar principal value of largest size, so an axial tensor has a + 2b along its axis and a − b across it. At g = 2, 28.0 MHz splits a line by 1 mT. Vzz is the electric field gradient's principal value of largest size, and η is |Vxx − Vyy|/|Vzz|. In the methods other than HSE06, b and Vzz are from the principal values whose axes lie nearest to HSE06's. An atom's spin is the net spin, in electrons, of all the space that is nearer to it than to any other atom, so a vacancy's is shared among its neighbours. The parts by angular momentum are those within its PAW sphere, which misses much of a diffuse orbital and can take in some of a neighbour's. Places are in Å from the defect's middle. They and the axes are in the Cartesian frame of the primitive cell below. A small v is a vacancy.", "notes": ["Another state, with S = 0, was relaxed too, and in HSE06 lies 0.14 eV above this one."], "structure_in_HSE06": {"in_words": "One Hf lies between the sites, with 5 O at 1.88 to 2.86 Å and 1 N at 2.33 Å. One N lies 0.37 Å from a 2-fold site of O, with 1 Si at 1.81 Å and 1 Hf at 2.33 Å. A 4-fold site of Si is empty, 1.04 Å from the Hf and 1.32 Å from the N. Those two atoms are 2.33 Å apart.", "atoms_as_element_x_y_z_spin": ["Hf -0.03 0.88 0.70 -0.02", "N 0.13 -0.90 -0.80 1.84", "Si 0.96 -2.26 -1.67 0.01", "O -1.17 -0.36 1.59 0.02", "O -0.69 1.83 -0.78 0.02", "O 1.82 0.46 0.85 0.04"]}, "spin_on_all_atoms_by_element": {"HSE06": {"Hf": -0.02, "N": 1.84, "O": 0.16, "Si": 0.01}, "DD-PBE0": {"Hf": -0.02, "N": 1.88, "O": 0.13, "Si": 0.01}, "r²SCAN": {"Hf": -0.03, "N": 1.82, "O": 0.2, "Si": 0.01}, "PBEsol": {"Hf": -0.02, "N": 1.74, "O": 0.26, "Si": 0.02}}, "isotopes": {"¹⁴N": {"I": "1", "γ/2π_MHz/T": 3.078, "Q_barn": 0.02044, "natural_abundance_percent": 99.632, "tests_on_radicals": {"with s-like spin": {"all_electron_a_in_HSE06_MHz": 127, "VASP's_error_percent": {"HSE06": 2, "r²SCAN": 13, "PBEsol": 5}}, "with pure p spin": {"all_electron_a_in_HSE06_MHz": 26.2, "VASP's_error_percent": {"HSE06": 6, "r²SCAN": 67, "PBEsol": 22}}, "VASP's_error_in_b_in_HSE06_percent": 3}}, "¹⁷⁷Hf": {"I": "7/2", "γ/2π_MHz/T": 1.728, "Q_barn": 3.37, "natural_abundance_percent": 18.6, "tests_on_radicals": {"with pure d spin": "none", "with s-like spin": {"all_electron_a_in_HSE06_MHz": 511, "VASP's_error_percent": {"HSE06": 10, "r²SCAN": 10, "PBEsol": 12}}, "VASP's_error_in_b_in_HSE06_percent": -7}}, "²⁹Si": {"I": "1/2", "γ/2π_MHz/T": -8.465, "natural_abundance_percent": 4.6832, "tests_on_radicals": {"with s-like spin": {"all_electron_a_in_HSE06_MHz": -416, "VASP's_error_percent": {"HSE06": 1, "r²SCAN": -5, "PBEsol": 2}}, "with pure p spin": {"all_electron_a_in_HSE06_MHz": -145, "VASP's_error_percent": {"HSE06": 3, "r²SCAN": -15, "PBEsol": 8}}, "VASP's_error_in_b_in_HSE06_percent": -1}}, "¹⁷O": {"I": "5/2", "γ/2π_MHz/T": -5.774, "Q_barn": -0.0256, "natural_abundance_percent": 0.038, "tests_on_radicals": {"with s-like spin": {"all_electron_a_in_HSE06_MHz": -275, "VASP's_error_percent": {"HSE06": 3, "r²SCAN": 15, "PBEsol": 6}}, "with pure p spin": {"all_electron_a_in_HSE06_MHz": -58.8, "VASP's_error_percent": {"HSE06": 5, "r²SCAN": 69, "PBEsol": 19}}, "VASP's_error_in_b_in_HSE06_percent": 2}}}, "about_the_shells": "No symmetry was imposed on the runs. The approximate point group has those of the crystal's operations that keep the nearby atoms within 0.07 Å (0.2 Å in a flexible network, if its bonds match), and the main spins and their couplings within 15%, in HSE06 or on a mesh if one was run. Spins and tensors are averaged over it, since the supercell and its k-point often have less symmetry than the defect. Where they split like nuclei by more than that, the group found is too low. A shell is the nuclei of one element that lie about as far from the defect's middle and whose principal values match within about 5% of the largest, by symmetry or by chance. Its values are their mean, and its place, neighbours and axis are those of one of them. Only the defect's own atoms, those with the most spin and the most strongly coupled are given, and none that lies nearly as close to the defect's image in the next cell. The values are for one frozen structure, whose spin can be gathered on fewer atoms than ESR finds. A real centre that hops or tunnels between like distortions shows their average, and one on another of the host's sites may differ.", "approximate_point_group": "C1", "shells": [{"nucleus": "¹⁴N", "count": 1, "role": "the defect's own and the one with the most spin in HSE06", "place_Å": "0.13 -0.90 -0.80", "neighbours": "1 Si at 1.81 Å and 1 Hf at 2.33 Å", "spin_on_each_atom": {"HSE06": 1.844, "DD-PBE0": 1.878, "r²SCAN": 1.818, "PBEsol": 1.744}, "spin_in_its_sphere_in_HSE06": {"s": 0.04, "p": 1.18}, "isotropic_a_MHz": {"HSE06": 22.6, "DD-PBE0": 27.4, "r²SCAN": 49.5, "PBEsol": 17.8}, "core's_part_of_a_in_HSE06_MHz": -44.1, "axial_b_MHz": {"HSE06": -22.1, "DD-PBE0": -22.3, "r²SCAN": -22.0, "PBEsol": -20.6}, "principal_values_in_HSE06_MHz": [45.1, 44.5, -21.7], "axis_of_b_in_HSE06": "-0.30 0.78 0.54", "quadrupole_coupling_eQVzz/h_MHz": {"HSE06": -4.76, "DD-PBE0": -4.83, "r²SCAN": -4.66, "PBEsol": -4.31}, "η_in_HSE06": 0.03}, {"nucleus": "¹⁷⁷Hf", "count": 1, "role": "the defect's own", "place_Å": "-0.03 0.88 0.70", "from_the_nearest_atom_with_the_most_spin_Å": 2.33, "neighbours": "5 O at 1.88 to 2.86 Å and 1 N at 2.33 Å", "spin_on_each_atom": {"HSE06": -0.021, "DD-PBE0": -0.021, "r²SCAN": -0.025, "PBEsol": -0.022}, "spin_in_its_sphere_in_HSE06": {"s": -0.001, "p": -0.001, "d": -0.021}, "isotropic_a_MHz": {"HSE06": -21.3, "DD-PBE0": -22.7, "r²SCAN": -25.9, "PBEsol": -21.7}, "axial_b_MHz": {"HSE06": -0.44, "DD-PBE0": -0.5, "r²SCAN": -0.49, "PBEsol": -0.38}, "principal_values_in_HSE06_MHz": [-22.2, -20.9, -20.8], "axis_of_b_in_HSE06": "0.11 0.71 0.70"}, {"nucleus": "²⁹Si", "count": 1, "place_Å": "0.96 -2.26 -1.67", "from_the_nearest_atom_with_the_most_spin_Å": 1.81, "neighbours": "3 O at 1.59 to 1.60 Å and 1 N at 1.81 Å", "spin_on_each_atom": {"HSE06": 0.01, "DD-PBE0": 0.008, "r²SCAN": 0.003, "PBEsol": 0.011}, "spin_in_its_sphere_in_HSE06": {"s": -0.007, "p": -0.011, "d": 0.008}, "isotropic_a_MHz": {"HSE06": 28.8, "DD-PBE0": 31.3, "r²SCAN": 32.2, "PBEsol": 28.2}, "axial_b_MHz": {"HSE06": -0.88, "DD-PBE0": -0.85, "r²SCAN": -0.85, "PBEsol": -0.9}, "principal_values_in_HSE06_MHz": [29.9, 29.4, 27.0], "axis_of_b_in_HSE06": "0.21 0.75 0.63"}, {"nucleus": "¹⁷O", "count": 1, "place_Å": "1.86 -2.85 -0.49", "from_the_nearest_atom_with_the_most_spin_Å": 2.62, "neighbours": "2 Si at 1.60 to 1.62 Å", "spin_on_each_atom": {"HSE06": 0.032, "DD-PBE0": 0.027, "r²SCAN": 0.039, "PBEsol": 0.048}, "spin_in_its_sphere_in_HSE06": {"s": 0.002, "p": 0.027}, "isotropic_a_MHz": {"HSE06": -9.37, "DD-PBE0": -9.17, "r²SCAN": -10.8, "PBEsol": -9.35}, "core's_part_of_a_in_HSE06_MHz": 2.12, "axial_b_MHz": {"HSE06": -2.47, "DD-PBE0": -2.15, "r²SCAN": -2.93, "PBEsol": -3.27}, "principal_values_in_HSE06_MHz": [-14.3, -7.5, -6.3], "axis_of_b_in_HSE06": "-0.64 0.70 0.31", "quadrupole_coupling_eQVzz/h_MHz": {"HSE06": -5.11, "DD-PBE0": -5.24, "r²SCAN": -4.8, "PBEsol": -4.71}, "η_in_HSE06": 0.17}, {"nucleus": "¹⁷O", "count": 1, "place_Å": "1.82 0.46 0.85", "from_the_nearest_atom_with_the_most_spin_Å": 2.73, "neighbours": "1 Si at 1.62 Å and 1 Hf at 1.91 Å", "spin_on_each_atom": {"HSE06": 0.038, "DD-PBE0": 0.031, "r²SCAN": 0.046, "PBEsol": 0.058}, "spin_in_its_sphere_in_HSE06": {"s": 0.002, "p": 0.033}, "isotropic_a_MHz": {"HSE06": -6.16, "DD-PBE0": -6.38, "r²SCAN": -7.67, "PBEsol": -5.57}, "core's_part_of_a_in_HSE06_MHz": 2.75, "axial_b_MHz": {"HSE06": -3.36, "DD-PBE0": -2.86, "r²SCAN": -3.98, "PBEsol": -4.65}, "principal_values_in_HSE06_MHz": [-12.9, -3.02, -2.58], "axis_of_b_in_HSE06": "0.32 0.69 0.65", "quadrupole_coupling_eQVzz/h_MHz": {"HSE06": -2.61, "DD-PBE0": -2.72, "r²SCAN": -2.39, "PBEsol": -2.31}, "η_in_HSE06": 0.26}, {"nucleus": "¹⁷O", "count": 1, "place_Å": "-1.17 -0.36 1.59", "from_the_nearest_atom_with_the_most_spin_Å": 2.78, "neighbours": "1 Si at 1.61 Å and 1 Hf at 1.91 Å", "spin_on_each_atom": {"HSE06": 0.021, "DD-PBE0": 0.017, "r²SCAN": 0.026, "PBEsol": 0.033}, "spin_in_its_sphere_in_HSE06": {"s": 0.001, "p": 0.019}, "isotropic_a_MHz": {"HSE06": -4.81, "DD-PBE0": -4.69, "r²SCAN": -5.85, "PBEsol": -4.93}, "core's_part_of_a_in_HSE06_MHz": 1.49, "axial_b_MHz": {"HSE06": -1.86, "DD-PBE0": -1.59, "r²SCAN": -2.22, "PBEsol": -2.55}, "principal_values_in_HSE06_MHz": [-8.53, -3.11, -2.79], "axis_of_b_in_HSE06": "-0.25 0.51 0.82", "quadrupole_coupling_eQVzz/h_MHz": {"HSE06": -2.64, "DD-PBE0": -2.73, "r²SCAN": -2.42, "PBEsol": -2.38}, "η_in_HSE06": 0.23}, {"nucleus": "¹⁷O", "count": 1, "place_Å": "1.82 -1.58 -2.82", "from_the_nearest_atom_with_the_most_spin_Å": 2.72, "neighbours": "2 Si at 1.59 to 1.62 Å", "spin_on_each_atom": {"HSE06": 0.031, "DD-PBE0": 0.025, "r²SCAN": 0.038, "PBEsol": 0.047}, "spin_in_its_sphere_in_HSE06": {"p": 0.028}, "isotropic_a_MHz": {"HSE06": -0.84, "DD-PBE0": -1.33, "r²SCAN": -1.41, "PBEsol": 0.26}, "core's_part_of_a_in_HSE06_MHz": 2.39, "axial_b_MHz": {"HSE06": -2.64, "DD-PBE0": -2.29, "r²SCAN": -3.11, "PBEsol": -3.4}, "principal_values_in_HSE06_MHz": [-6.11, 2.4, 1.2], "axis_of_b_in_HSE06": "-0.55 0.54 0.64", "quadrupole_coupling_eQVzz/h_MHz": {"HSE06": -5.25, "DD-PBE0": -5.38, "r²SCAN": -4.95, "PBEsol": -4.86}, "η_in_HSE06": 0.3}, {"nucleus": "¹⁷O", "count": 1, "place_Å": "-0.69 1.83 -0.78", "from_the_nearest_atom_with_the_most_spin_Å": 2.86, "neighbours": "1 Si at 1.61 Å and 1 Hf at 1.88 Å", "spin_on_each_atom": {"HSE06": 0.017, "DD-PBE0": 0.013, "r²SCAN": 0.02, "PBEsol": 0.025}, "spin_in_its_sphere_in_HSE06": {"s": 0.001, "p": 0.015}, "isotropic_a_MHz": {"HSE06": -1.87, "DD-PBE0": -2.01, "r²SCAN": -2.34, "PBEsol": -1.49}, "core's_part_of_a_in_HSE06_MHz": 1.26, "axial_b_MHz": {"HSE06": -1.58, "DD-PBE0": -1.38, "r²SCAN": -1.84, "PBEsol": -2.06}, "principal_values_in_HSE06_MHz": [-5.04, -0.51, -0.06], "axis_of_b_in_HSE06": "-0.27 0.91 0.31", "quadrupole_coupling_eQVzz/h_MHz": {"HSE06": -2.67, "DD-PBE0": -2.77, "r²SCAN": -2.4, "PBEsol": -2.37}, "η_in_HSE06": 0.44}], "zero_field_splitting": {"about": "It's for H = D(Sz² − S(S+1)/3) + E(Sx² − Sy²), and has only the electrons' magnetic dipole interaction, in one spin-polarised determinant. That leaves out spin–orbit coupling, which matters beside heavier atoms, or where two spins share one atom or a diatomic. It isn't corrected for spin contamination, which can change it by tens of per cent. A D or an E under about 150 MHz can be wholly the supercell's, and where E is near D/3, D's sign means little. Unless symmetry makes it zero, a small E beside a large D is rough, and is given only as a bound. It missed its check against 8 measured centres in diamond, SiC and h-BN: HSE06's median error in D's size was 42%, with 6 too large, and PBEsol's was 23%.", "D_MHz": {"HSE06": 51490, "DD-PBE0": 53466, "r²SCAN": 52430, "PBEsol": 44669}, "size_of_E_MHz": {"HSE06": "under 520", "DD-PBE0": "under 540", "r²SCAN": "under 540", "PBEsol": "under 460"}, "axis_in_HSE06": "-0.30 0.78 0.54"}, "agreement_between_methods": {"about": "Each is against HSE06. The overlap is 1 − Σ|s − s′|/Σ(|s| + |s′|) over all atoms, and is 1 where their spins are the same. The counts and the mean are over the shells above that have a principal value of 5 MHz or more in HSE06, and the mean is of the changes' sizes, in the principal value whose axis lies nearest to that of HSE06's largest.", "DD-PBE0": {"overlap_of_the_atoms'_spins": 0.98, "shells_with_the_same_sign_of_a": "8 of 8", "same_strongest_shell": true, "mean_change_in_the_largest_principal_value_percent": 7}, "r²SCAN": {"overlap_of_the_atoms'_spins": 0.98, "shells_with_the_same_sign_of_a": "8 of 8", "same_strongest_shell": true, "mean_change_in_the_largest_principal_value_percent": 24}, "PBEsol": {"overlap_of_the_atoms'_spins": 0.95, "shells_with_the_same_sign_of_a": "7 of 8", "same_strongest_shell": true, "mean_change_in_the_largest_principal_value_percent": 10}}, "host_crystal": {"space_group": "P3_221", "primitive_cell_Å": ["4.9192 0.0000 0.0000", "-2.4596 4.2602 0.0000", "0.0000 0.0000 5.4160"], "supercell_matrix": [[-2, 1, 0], [-2, -3, 0], [2, 1, 2]], "nearest_image_Å": 13}, "run_times": ["a rough start in PBEsol or PBEsol+U, an HSE06 relaxation, and the couplings in HSE06 and then in the three other methods, in VASP (144 atoms): 7,531 s on 16 vCPUs (AMD EPYC).", "a rough start in PBEsol or PBEsol+U and an HSE06 relaxation of the other state, in VASP (144 atoms): 4,434 s on 16 vCPUs (AMD EPYC)."]}